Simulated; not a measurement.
{"formula": "C8H16Au2N8Pt", "space_group": "P-1", "property": "Mössbauer parameters", "of": {"nucleus": "197Au"}, "method": {"name": "r²SCAN+rVV10", "program": "dft", "known_error": "Those of linear gold(I) were 11 to 38% too small, and those of square-planar gold(III) up to 1.9 mm/s off, most of all where the measured one is near zero."}, "notes": ["Spin–orbit coupling is left out, which can move the gradients at and beside Pt and Au. In our tests it moved some heavy elements' by next to nothing, and Bi's in Bi₂Se₃ by over half.", "The line was fitted to shifts from −1.47 to +2.45 mm/s, so one outside that range may be further off.", "The remaining notes are on the crystal's structure and ground state.", "With spin–orbit coupling a gap in r²SCAN+rVV10 is usually too narrow, so it needn't be nearer the real one than the gap without."], "caution": "The crystal's structure or ground state is in some doubt; see the notes after the results.", "values": {"sites": {"Au1": {"isomer_shift_mm_per_s": null, "quadrupole_splitting_mm_per_s": -8.94, "Vzz_1e21_V_per_m2": -83.1, "asymmetry": 0.3, "Vzz_axis": "towards a neighbouring C"}, "Au2": {"isomer_shift_mm_per_s": null, "quadrupole_splitting_mm_per_s": -10.05, "Vzz_1e21_V_per_m2": -94.7, "asymmetry": 0.08, "Vzz_axis": "towards a neighbouring C"}}}, "structure": {"cell": {"a": 6.246, "b": 6.871, "c": 8.928, "alpha": 87.69, "beta": 78.49, "gamma": 74.81}, "sites": [["Pt", "1a", 0, 0, 0], ["Au", "1d", 0.5, 0, 0], ["Au", "1h", 0.5, 0.5, 0.5], ["C", "2i", 0.0435, 0.8165, 0.2964], ["C", "2i", 0.1545, 0.9998, 0.6725], ["C", "2i", 0.3367, 0.3523, 0.3975], ["C", "2i", 0.403, 0.2781, 0.9279], ["N", "2i", 0.0674, 0.7497, 0.136], ["N", "2i", 0.1113, 0.8518, 0.7926], ["N", "2i", 0.2384, 0.2688, 0.336], ["N", "2i", 0.3369, 0.4402, 0.8836], ["H", "2i", -0.0136, 0.793, 0.768], ["H", "2i", 0.0208, 0.6956, 0.3756], ["H", "2i", 0.0463, 0.3322, 0.8683], ["H", "2i", 0.1738, 0.936, 0.559], ["H", "2i", 0.1998, 0.8553, 0.3045], ["H", "2i", 0.2238, 0.6558, 0.0983], ["H", "2i", 0.2494, 0.7328, 0.793], ["H", "2i", 0.3122, 0.0364, 0.6797]], "relaxed_in": "r²SCAN+rVV10", "starting_structure": "a measured one from the Crystallography Open Database"}, "ground_state": {"method": "r²SCAN+rVV10", "program": "dft", "energy_above_hull_meV_per_atom": 173, "magnetic_order": "none"}, "notes_on_the_results": {"notes": ["The parameters are for atoms at rest. Velocities are for the γ ray of 77.3 keV. The splitting has the sign of eQVzz, for the ground level's tabulated quadrupole moment Q of +547 mb (Stone, IAEA, INDC(NDS)-0833, 2021). A site's number counts its element's sites in the structure's order.", "At Au1 the isomer shift comes out as +4.13 mm/s.", "At Au2 the isomer shift comes out as +4.64 mm/s.", "By Löwdin's projections in the DFT code, Au1's d orbitals hold 9.50 electrons, and dxy + dx²−y² − (dxz + dyz)/2 − dz² is +0.38, with z along the axis of Vzz; Au2's d orbitals hold 9.52 electrons, and dxy + dx²−y² − (dxz + dyz)/2 − dz² is +0.37, with z along the axis of Vzz. These counts move charge from anions to cations, so they compare only between sites with like neighbours, and to about 0.03 electron. A positive imbalance makes Vzz more positive, but uneven p orbitals, which aren't counted, often outweigh it.", "The isomer shift is against a source in Pt, from the density at the nucleus by a straight line that is fitted to the measured shifts of 12 sites. It misses those by nearly a fifth of their range, so the shift isn't given as a value.", "The remaining notes are on the crystal's structure and ground state.", "In our tests on crystals of molecules, so narrow a gap in r²SCAN+rVV10 was typically 25 to 40% narrower than HSE06's."]}, "run_times": {"this_property": ["r²SCAN+rVV10 single point with electric field gradients (35 atoms, 120 k-points): 1.9 min on 4 vCPUs (Intel Xeon).", "r²SCAN+rVV10 single point (35 atoms, 120 k-points): 29 s on 16 vCPUs (Intel Xeon).", "Together these used 15 vCPU-minutes."]}}